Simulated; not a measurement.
{"material": "Zn₀.₀₆₂₅Cd₀.₉₃₇₅S₀.₇₅Se₀.₂₅/InP on InP(110)", "family": "junctions between semiconductors of different families", "design": {"substrate": "InP", "face": "110", "first": "Zn0.0625Cd0.9375S0.75Se0.25", "second": "InP"}, "junction": "Zn₀.₀₆₂₅Cd₀.₉₃₇₅S₀.₇₅Se₀.₂₅/InP on InP(110)", "substrate": "InP", "face": "110", "method": "VASP. Each layer is strained to the substrate's lattice and relaxed in r²SCAN+rVV10. Its band edges are HSE06's, plus the shift that spin–orbit coupling gives the valence edge in r²SCAN. A superlattice of the two, relaxed in r²SCAN, lines them up. An alloy's conduction edge is the centre of its lowest unfolded valley. Its valence edge comes from the centre of its cell's three top levels, split again by the standard three-band formula, with its parents' calculated splitting under this strain and the cell's own strength of spin–orbit coupling.", "check_against_measurements": {"summary": "Against 14 measured junctions between families, the barrier for holes missed by 0.38 eV on average and by up to 0.75. Ten have germanium or its tin alloy as one side, six of them from one laboratory, and all ten steps came out too large in size. Only two join a III–V to a II–VI, and both came out about 0.2 eV too small. The other two, with silicon and copper chloride, came out 0.6 eV too small, and silicon-rich layers were left out of these rules after that was seen. Ten were measured on (001), where the offset depends on the interface's make-up, and all were calculated on (110). Barriers for electrons missed by 0.34 on average, their changes were no better than predicting none, and the gaps weren't scored.", "properties": {"barrier for holes": {"bar": "missed, with values 0.38 eV off on average against a bar of 0.34, though its error in a change is 0.17 where predicting no change has 0.49", "least_change_taken_as_resolved": "0.65 eV"}}, "failed": {"barrier for electrons": "an error in a change of 0.34 eV, against a bar of 0.17 and 0.33 for predicting no change"}}, "limits": "The atoms are at rest and the interfaces abrupt. Each layer is taken as coherent and uniform, whether or not it could be grown so. This method's gaps are mostly too small, by up to about 0.3 eV in cubic III–V compounds, 0.5 in cubic II–VI ones and 0.9 in ZnO, so it can close a narrow gap that is really open. Real interfaces between families mix and dope each other, which is left out. Against the centre of the top levels in cells of 256 atoms, in r²SCAN without spin–orbit coupling, an alloy's valence edge was mostly within 0.04 eV, but up to 0.12 too low in alloys of very unlike anions, whose highest, partly localised level lay up to 0.18 above it. The small cell also mixes the valleys, so the conduction edge can lie 0.3 eV above the cell's lowest level, and is then uncertain by about 0.1.", "definition": "A barrier is the step in energy that a carrier meets in passing from the first layer into the second, as the mean of the superlattice's two interfaces. For electrons it is the second layer's conduction edge less the first's, and for holes the first layer's valence edge less the second's.", "barriers_eV": {"HSE06": {"electrons": 0.213, "holes": -0.752}, "HSE06 with spin–orbit coupling": {"electrons": 0.213, "holes": -0.727}}, "alignment_as_calculated": "of type II, with electrons in the first layer and holes in the second, whose edges lie 1.17 eV apart, though its smaller barrier is near enough to zero for the method's error to change the type", "first_layer": {"material": "Zn0.0625Cd0.9375S0.75Se0.25", "cell": "one special quasirandom structure of 32 atoms", "unstrained_a_by_Vegards_law_A": 5.896, "mean_strain_in_plane_percent": -0.19, "strain_along_growth_axis_percent": 0.08, "mean_tensile_stress_in_plane_GPa": -0.1, "mean_bond_lengths_A": {"Cd–S": 2.541, "Cd–Se": 2.629, "Zn–S": 2.364, "Zn–Se": 2.464}, "band_gap_eV": {"HSE06": 1.95, "HSE06 with spin–orbit coupling": 1.898}, "HSE06_valleys_above_conduction_edge_eV": {"Γ": [0.0], "L": [1.9, 1.9, 1.88, 1.89], "X": [2.31, 2.31, 2.27], "Δ": [2.4, 2.41, 2.38]}, "splitting_of_top_two_valence_bands_from_its_parents_under_this_strain_eV": 0.01, "small_cells_own_highest_level_above_the_valence_edge_eV": 0.021, "structure_before_relaxing": {"cell_A": [[8.323, 0.0, 0.0], [0.0, 11.77, 0.0], [0.0, 0.0, 8.348]], "symbols": ["Zn", "S", "Cd", "S", "Cd", "S", "Cd", "S", "Cd", "Se", "Cd", "S", "Cd", "S", "Cd", "S", "Cd", "Se", "Cd", "S", "Cd", "S", "Cd", "S", "Cd", "Se", "Cd", "Se", "Cd", "S", "Cd", "S"], "positions_A": [[0.0, 0.0, 1.043], [0.0, 1.471, 3.13], [2.081, 2.942, 3.13], [2.081, 4.414, 1.043], [0.0, 0.0, 5.217], [0.0, 1.471, 7.304], [2.081, 2.942, 7.304], [2.081, 4.414, 5.217], [0.0, 5.885, 1.043], [0.0, 7.356, 3.13], [2.081, 8.828, 3.13], [2.081, 10.299, 1.043], [0.0, 5.885, 5.217], [0.0, 7.356, 7.304], [2.081, 8.828, 7.304], [2.081, 10.299, 5.217], [4.161, 0.0, 1.043], [4.161, 1.471, 3.13], [6.242, 2.942, 3.13], [6.242, 4.414, 1.043], [4.161, 0.0, 5.217], [4.161, 1.471, 7.304], [6.242, 2.942, 7.304], [6.242, 4.414, 5.217], [4.161, 5.885, 1.043], [4.161, 7.356, 3.13], [6.242, 8.828, 3.13], [6.242, 10.299, 1.043], [4.161, 5.885, 5.217], [4.161, 7.356, 7.304], [6.242, 8.828, 7.304], [6.242, 10.299, 5.217]]}, "structure_after_relaxing": {"cell_A": [[8.323, 0.0, 0.0], [0.0, 11.77, 0.0], [0.0, 0.0, 8.345]], "symbols": ["Zn", "S", "Cd", "S", "Cd", "S", "Cd", "S", "Cd", "Se", "Cd", "S", "Cd", "S", "Cd", "S", "Cd", "Se", "Cd", "S", "Cd", "S", "Cd", "S", "Cd", "Se", "Cd", "Se", "Cd", "S", "Cd", "S"], "positions_A": [[0.052, 0.065, 1.025], [0.015, 1.369, 3.009], [1.995, 2.971, 3.111], [2.075, 4.396, 1.013], [0.007, 0.04, 5.216], [0.015, 1.376, 7.409], [2.052, 2.89, 7.318], [2.065, 4.353, 5.243], [0.0, 5.85, 0.979], [0.014, 7.335, 3.14], [2.058, 8.984, 3.102], [1.942, 10.423, 1.006], [0.005, 5.824, 5.284], [0.013, 7.349, 7.295], [2.056, 8.853, 7.328], [2.066, 10.323, 5.252], [4.094, 0.008, 0.986], [4.16, 1.488, 3.147], [6.339, 2.955, 3.107], [6.252, 4.392, 1.014], [4.162, -0.034, 5.283], [4.159, 1.493, 7.293], [6.281, 2.874, 7.324], [6.261, 4.351, 5.243], [4.164, 5.842, 0.985], [4.14, 7.366, 3.133], [6.254, 8.922, 3.163], [6.358, 10.418, 1.007], [4.158, 5.811, 5.274], [4.142, 7.371, 7.297], [6.255, 8.791, 7.274], [6.263, 10.331, 5.257]]}}, "second_layer": {"material": "InP", "cell": "four atoms", "unstrained_a_by_Vegards_law_A": 5.885, "mean_strain_in_plane_percent": 0.0, "strain_along_growth_axis_percent": -0.0, "mean_tensile_stress_in_plane_GPa": -0.0, "mean_bond_lengths_A": {"In–P": 2.548}, "band_gap_eV": {"HSE06": 1.411, "HSE06 with spin–orbit coupling": 1.384}, "HSE06_valleys_above_conduction_edge_eV": {"Γ": [0.0], "L": [0.81, 0.81, 0.81, 0.81], "X": [0.97, 0.97, 0.97], "Δ": [1.04, 1.04, 1.04]}, "r2SCAN_splitting_of_top_two_valence_bands_eV": 0.0, "structure_before_relaxing": {"cell_A": [[4.161, 0.0, 0.0], [0.0, 5.885, 0.0], [0.0, 0.0, 4.161]], "symbols": ["In", "P", "In", "P"], "positions_A": [[0.0, 0.0, 1.04], [0.0, 1.471, 3.121], [2.081, 2.942, 3.121], [2.081, 4.414, 1.04]]}, "structure_after_relaxing": {"cell_A": [[4.161, 0.0, 0.0], [0.0, 5.885, 0.0], [0.0, 0.0, 4.161]], "symbols": ["In", "P", "In", "P"], "positions_A": [[0.0, 0.0, 1.04], [0.0, 1.471, 3.121], [2.081, 2.942, 3.121], [2.081, 4.414, 1.04]]}}, "superlattice_before_relaxing": {"cell_A": [[8.323, 0.0, 0.0], [0.0, 11.77, 0.0], [0.0, 0.0, 33.335]], "symbols": ["Zn", "S", "Cd", "S", "Cd", "S", "Cd", "S", "Cd", "Se", "Cd", "S", "Cd", "S", "Cd", "S", "Cd", "Se", "Cd", "S", "Cd", "S", "Cd", "S", "Cd", "Se", "Cd", "Se", "Cd", "S", "Cd", "S", "Zn", "S", "Cd", "S", "Cd", "S", "Cd", "S", "Cd", "Se", "Cd", "S", "Cd", "S", "Cd", "S", "Cd", "Se", "Cd", "S", "Cd", "S", "Cd", "S", "Cd", "Se", "Cd", "Se", "Cd", "S", "Cd", "S", "In", "P", "In", "P", "In", "P", "In", "P", "In", "P", "In", "P", "In", "P", "In", "P", "In", "P", "In", "P", "In", "P", "In", "P", "In", "P", "In", "P", "In", "P", "In", "P", "In", "P", "In", "P", "In", "P", "In", "P", "In", "P", "In", "P", "In", "P", "In", "P", "In", "P", "In", "P", "In", "P", "In", "P", "In", "P", "In", "P", "In", "P", "In", "P"], "positions_A": [[0.052, 0.065, 1.025], [0.015, 1.369, 3.009], [1.995, 2.971, 3.111], [2.075, 4.396, 1.013], [0.007, 0.04, 5.216], [0.015, 1.376, 7.409], [2.052, 2.89, 7.318], [2.065, 4.353, 5.243], [0.0, 5.85, 0.979], [0.014, 7.335, 3.14], [2.058, 8.984, 3.102], [1.942, 10.423, 1.006], [0.005, 5.824, 5.284], [0.013, 7.349, 7.295], [2.056, 8.853, 7.328], [2.066, 10.323, 5.252], [4.094, 0.008, 0.986], [4.16, 1.488, 3.147], [6.339, 2.955, 3.107], [6.252, 4.392, 1.014], [4.162, 11.736, 5.283], [4.159, 1.493, 7.293], [6.281, 2.874, 7.324], [6.261, 4.351, 5.243], [4.164, 5.842, 0.985], [4.14, 7.366, 3.133], [6.254, 8.922, 3.163], [6.358, 10.418, 1.007], [4.158, 5.811, 5.274], [4.142, 7.371, 7.297], [6.255, 8.791, 7.274], [6.263, 10.331, 5.257], [0.052, 0.065, 9.369], [0.015, 1.369, 11.354], [1.995, 2.971, 11.456], [2.075, 4.396, 9.358], [0.007, 0.04, 13.561], [0.015, 1.376, 15.754], [2.052, 2.89, 15.662], [2.065, 4.353, 13.588], [0.0, 5.85, 9.324], [0.014, 7.335, 11.485], [2.058, 8.984, 11.447], [1.942, 10.423, 9.35], [0.005, 5.824, 13.629], [0.013, 7.349, 15.64], [2.056, 8.853, 15.673], [2.066, 10.323, 13.597], [4.094, 0.008, 9.331], [4.16, 1.488, 11.492], [6.339, 2.955, 11.451], [6.252, 4.392, 9.358], [4.162, 11.736, 13.628], [4.159, 1.493, 15.638], [6.281, 2.874, 15.668], [6.261, 4.351, 13.588], [4.164, 5.842, 9.329], [4.14, 7.366, 11.478], [6.254, 8.922, 11.508], [6.358, 10.418, 9.352], [4.158, 5.811, 13.618], [4.142, 7.371, 15.642], [6.255, 8.791, 15.619], [6.263, 10.331, 13.602], [0.0, 0.0, 17.73], [0.0, 1.471, 19.811], [2.081, 2.942, 19.811], [2.081, 4.414, 17.73], [0.0, 0.0, 21.891], [0.0, 1.471, 23.972], [2.081, 2.942, 23.972], [2.081, 4.414, 21.891], [0.0, 0.0, 26.053], [0.0, 1.471, 28.133], [2.081, 2.942, 28.133], [2.081, 4.414, 26.053], [0.0, 0.0, 30.214], [0.0, 1.471, 32.295], [2.081, 2.942, 32.295], [2.081, 4.414, 30.214], [0.0, 5.885, 17.73], [0.0, 7.356, 19.811], [2.081, 8.828, 19.811], [2.081, 10.299, 17.73], [0.0, 5.885, 21.891], [0.0, 7.356, 23.972], [2.081, 8.828, 23.972], [2.081, 10.299, 21.891], [0.0, 5.885, 26.053], [0.0, 7.356, 28.133], [2.081, 8.828, 28.133], [2.081, 10.299, 26.053], [0.0, 5.885, 30.214], [0.0, 7.356, 32.295], [2.081, 8.828, 32.295], [2.081, 10.299, 30.214], [4.161, 0.0, 17.73], [4.161, 1.471, 19.811], [6.242, 2.942, 19.811], [6.242, 4.414, 17.73], [4.161, 0.0, 21.891], [4.161, 1.471, 23.972], [6.242, 2.942, 23.972], [6.242, 4.414, 21.891], [4.161, 0.0, 26.053], [4.161, 1.471, 28.133], [6.242, 2.942, 28.133], [6.242, 4.414, 26.053], [4.161, 0.0, 30.214], [4.161, 1.471, 32.295], [6.242, 2.942, 32.295], [6.242, 4.414, 30.214], [4.161, 5.885, 17.73], [4.161, 7.356, 19.811], [6.242, 8.828, 19.811], [6.242, 10.299, 17.73], [4.161, 5.885, 21.891], [4.161, 7.356, 23.972], [6.242, 8.828, 23.972], [6.242, 10.299, 21.891], [4.161, 5.885, 26.053], [4.161, 7.356, 28.133], [6.242, 8.828, 28.133], [6.242, 10.299, 26.053], [4.161, 5.885, 30.214], [4.161, 7.356, 32.295], [6.242, 8.828, 32.295], [6.242, 10.299, 30.214]]}, "superlattice_after_relaxing": {"cell_A": [[8.323, 0.0, 0.0], [0.0, 11.77, 0.0], [0.0, 0.0, 33.335]], "symbols": ["Zn", "S", "Cd", "S", "Cd", "S", "Cd", "S", "Cd", "Se", "Cd", "S", "Cd", "S", "Cd", "S", "Cd", "Se", "Cd", "S", "Cd", "S", "Cd", "S", "Cd", "Se", "Cd", "Se", "Cd", "S", "Cd", "S", "Zn", "S", "Cd", "S", "Cd", "S", "Cd", "S", "Cd", "Se", "Cd", "S", "Cd", "S", "Cd", "S", "Cd", "Se", "Cd", "S", "Cd", "S", "Cd", "S", "Cd", "Se", "Cd", "Se", "Cd", "S", "Cd", "S", "In", "P", "In", "P", "In", "P", "In", "P", "In", "P", "In", "P", "In", "P", "In", "P", "In", "P", "In", "P", "In", "P", "In", "P", "In", "P", "In", "P", "In", "P", "In", "P", "In", "P", "In", "P", "In", "P", "In", "P", "In", "P", "In", "P", "In", "P", "In", "P", "In", "P", "In", "P", "In", "P", "In", "P", "In", "P", "In", "P", "In", "P", "In", "P"], "positions_A": [[0.08, 0.074, 0.981], [0.022, 1.284, 3.025], [2.006, 2.88, 3.101], [2.075, 4.338, 1.003], [0.005, -0.056, 5.218], [0.013, 1.292, 7.398], [2.054, 2.805, 7.311], [2.064, 4.264, 5.232], [-0.0, 5.853, 0.887], [0.015, 7.232, 3.135], [2.058, 8.879, 3.091], [1.952, 10.356, 0.994], [0.003, 5.737, 5.29], [0.007, 7.257, 7.305], [2.053, 8.761, 7.314], [2.066, 10.229, 5.236], [4.097, 0.014, 0.897], [4.159, 1.383, 3.144], [6.333, 2.854, 3.1], [6.252, 4.334, 1.016], [4.162, 11.645, 5.29], [4.156, 1.397, 7.305], [6.275, 2.787, 7.316], [6.26, 4.258, 5.231], [4.166, 5.842, 0.922], [4.14, 7.267, 3.147], [6.255, 8.817, 3.15], [6.367, 10.377, 1.014], [4.158, 5.718, 5.284], [4.14, 7.282, 7.303], [6.251, 8.707, 7.273], [6.262, 10.234, 5.243], [0.061, -0.018, 9.351], [0.016, 1.285, 11.325], [1.999, 2.883, 11.449], [2.073, 4.31, 9.354], [0.001, -0.061, 13.508], [-0.002, 1.391, 15.629], [2.073, 2.911, 15.738], [2.064, 4.264, 13.577], [-0.003, 5.77, 9.349], [0.011, 7.244, 11.521], [2.05, 8.899, 11.434], [1.944, 10.334, 9.336], [0.0, 5.731, 13.673], [-0.001, 7.279, 15.694], [2.081, 8.798, 15.711], [2.061, 10.223, 13.59], [4.1, -0.078, 9.356], [4.155, 1.385, 11.533], [6.331, 2.858, 11.431], [6.247, 4.307, 9.349], [4.159, 11.636, 13.678], [4.162, 1.407, 15.709], [6.249, 2.918, 15.726], [6.256, 4.263, 13.554], [4.162, 5.762, 9.341], [4.135, 7.286, 11.486], [6.253, 8.837, 11.517], [6.364, 10.329, 9.355], [4.158, 5.709, 13.608], [4.161, 7.264, 15.65], [6.239, 8.795, 15.735], [6.261, 10.228, 13.624], [-0.0, 0.004, 17.778], [-0.0, 1.56, 19.795], [2.079, 3.037, 19.815], [2.08, 4.467, 17.723], [0.0, 0.091, 21.888], [0.0, 1.556, 23.977], [2.079, 3.029, 23.977], [2.08, 4.5, 21.9], [0.0, 0.091, 26.069], [-0.001, 1.562, 28.158], [2.081, 3.033, 28.134], [2.08, 4.502, 26.054], [0.002, 0.095, 30.252], [0.017, 1.455, 32.41], [2.059, 2.939, 32.215], [2.076, 4.507, 30.217], [-0.001, 5.892, 17.821], [-0.0, 7.454, 19.819], [2.08, 8.926, 19.813], [2.083, 10.344, 17.711], [0.0, 5.971, 21.893], [0.0, 7.448, 23.964], [2.08, 8.918, 23.977], [2.08, 10.389, 21.899], [0.001, 5.971, 26.035], [-0.001, 7.447, 28.104], [2.084, 8.91, 28.133], [2.082, 10.389, 26.058], [0.001, 5.979, 30.178], [0.004, 7.416, 32.259], [2.059, 8.876, 32.232], [2.084, 10.4, 30.205], [4.16, 0.006, 17.821], [4.161, 1.568, 19.819], [6.243, 3.038, 19.813], [6.241, 4.466, 17.718], [4.161, 0.089, 21.893], [4.161, 1.563, 23.966], [6.244, 3.028, 23.98], [6.243, 4.5, 21.901], [4.161, 0.089, 26.039], [4.163, 1.568, 28.105], [6.242, 3.039, 28.146], [6.244, 4.502, 26.059], [4.163, 0.1, 30.18], [4.157, 1.546, 32.25], [6.274, 2.917, 32.243], [6.248, 4.501, 30.242], [4.161, 5.898, 17.799], [4.161, 7.453, 19.809], [6.243, 8.925, 19.819], [6.239, 10.347, 17.724], [4.161, 5.972, 21.89], [4.161, 7.446, 23.97], [6.243, 8.916, 23.973], [6.242, 10.39, 21.9], [4.162, 5.97, 26.049], [4.164, 7.434, 28.132], [6.24, 8.914, 28.118], [6.242, 10.391, 26.047], [4.161, 5.984, 30.233], [4.151, 7.447, 32.313], [6.254, 8.845, 32.191], [6.242, 10.399, 30.188]]}, "run_times": ["r²SCAN+rVV10 relaxation of a strained layer in VASP, 2 runs (4 to 32 atoms): 53 to 1,856 s each on 16 vCPUs (AMD EPYC, Intel Xeon).", "r²SCAN and HSE06 levels of a strained layer in VASP, 2 runs (4 to 32 atoms): 90 to 2,105 s each on 16 vCPUs (AMD EPYC, Intel Xeon).", "r²SCAN levels of a strained layer, without and with spin–orbit coupling, in VASP, 2 runs (4 to 32 atoms): 52 to 1,775 s each on 16 vCPUs (AMD EPYC, Intel Xeon).", "r²SCAN relaxation of the superlattice in VASP (128 atoms): 3,013 s on 60 vCPUs (AMD EPYC)."]}